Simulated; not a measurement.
{"formula": "Na2Sc2Sb2O", "space_group": "I4/mmm", "property": "optical response and colour of a metal", "method": {"name": "r²SCAN", "program": "dft", "known_error": "In our tests on 21 metals, its reflectance near 633 nm missed the measured one by 4 percentage points in the median, but by 19 to 28 in copper, TiN and AuAl₂, and in an earlier test by 38 in VN."}, "notes": ["The spectrum is that of independent particles, without local fields or spin–orbit coupling. The free electrons' damping isn't calculated, but taken as 0.1 eV. The transitions between bands are smeared by 0.1 eV, and their lifetimes, which would smooth peaks and dips, are left out.", "A reflectance is a flat surface's at normal incidence, and the colour is that of its mirror reflection in daylight. They and ε are means over polarisations. The film is free-standing and has that mean ε, and the sunlight is AM1.5G. The sphere is far smaller than the wavelength, and a value for a range is a mean over photon energy. The dip is the lowest clear local minimum from 390 to 750 nm, and its place is only rough."], "caution": "Some of these results are doubtful; see the notes after them.", "structure": {"cell": {"a": 4.4, "c": 16.301}, "sites": [["Na", "4e", 0, 0, 0.1773], ["Sc", "4c", 0, 0.5, 0], ["Sb", "4e", 0, 0, 0.3752], ["O", "2a", 0, 0, 0]], "relaxed_in": "r²SCAN", "starting_structure": "a calculated one, made by putting other elements into a structure from the Materials Project or the Crystallography Open Database and relaxing it with the learned potential PET-OMat"}, "values": {"unscreened_plasma_energy_of_free_electrons_eV": null, "polarisation_of_plasmon_and_onset": "none, as they are those of the mean ε", "lowest_plasmon_eV": null, "interband_onset_eV": null, "reflectance_percent": {"450 nm": 34, "550 nm": 26, "633 nm": 32, "650 nm": 32}, "permittivity_at_633_nm": {"ε1": 8.3, "ε2": 7.4}, "dip_in_reflectance": {"wavelength_nm": 540, "reflectance_percent": 26}, "interband_ε2": {"0.5 eV": 7.4, "0.75 eV": 6.6, "1 eV": 6.4, "1.25 eV": 5.8, "1.5 eV": 5.6, "2 eV": 7.5, "3 eV": 10, "5 eV": 6.1}, "colour_CIELAB": {"L*": 60, "a*": 8, "b*": -8, "C*": 11}, "sunlight_absorbed_by_an_opaque_piece_percent": 68, "daylight_through_a_10_nm_film_percent": 54, "width_of_hyperbolic_range_eV": 0.0, "absorption_of_a_small_sphere_in_water_um2_per_um3": {"400 to 700 nm": 9.3, "700 to 1350 nm": 4.4}, "mean_interband_ε2_from_800_to_2500_nm": 6.2}, "ground_state": {"method": "r²SCAN", "program": "dft", "energy_above_hull_meV_per_atom": 20, "magnetic_order": "none"}, "notes_on_the_results": {"notes": ["In this method it is a semimetal, whose few free carriers depend on how the Fermi level is smeared. Their plasma energy comes out about 0.7 eV (0.7 across c and 0.8 along c), which is too rough to count as a value, and the plasmon gets none either.", "Up to 8 eV, the mean ε₂ of the transitions between bands has local peaks of 7.4 at 2.0 eV and 12 at 3.5 eV. It is already over 1 at 0.3 eV, the lowest energy that is looked at, so no onset is given.", "At 633 nm, depending on the polarisation, it reflects 34% across c and 29% along c, a contrast of 4 points by the unrounded values.", "Between 0.5 and 5 eV, a small sphere of it in water absorbs with its most prominent peak at 4.96 eV, where its cross-section for each volume is 78 μm² per μm³ and ε is −0.96 + 3.9i for the polarisation that absorbs most. The sphere's plasmon needs ε₁ near −3.5 and a small ε₂.", "From 5.13 eV to 6.63 eV, ε₁ is negative for one polarisation and positive for another, and that is the widest of several such stretches. But to count as hyperbolic it has to be larger in size than ε₂ in both, and no such range is 0.05 eV wide. Within that stretch it comes nearest at 5.96 eV, where ε is 2.6 + 4.5i across c and −3.5 + 4.8i along c.", "The remaining notes are on the crystal's structure and ground state.", "The ground state's bands, in r²SCAN, touch or overlap only slightly, and that functional can close a real gap."]}, "run_times": {"this_property": ["r²SCAN single point with independent-particle optics (7 atoms, 400 k-points, 200-point k-mesh for the optics, 94 bands, k·p interpolation between the k-points): 57 s on 4 vCPUs (Intel Xeon)."]}}